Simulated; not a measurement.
{"formula": "SmCrB4", "space_group": "Pbam", "property": "surface energy and work function", "of": {"face": "(1 0 0)", "termination": "B, with B at 0.48 Å and SmCrB at 1.44 Å beneath it as cut"}, "method": {"name": "r²SCAN on a slab", "program": "our DFT code", "known_error": "In our r²SCAN tests on four faces of Fe and Ni, work functions were 0.25 to 1.0 eV too low, and Fe's mean surface energy matched measurement; other magnets' are untested."}, "notes": ["The slab was started in the crystal's magnetic order, and no other was tried at the face.", "The surface stress is rough: in our test on one face of a metal, it went from 0.8 to 1.9 N/m with the mesh and the thickness.", "The moments are sizes, for each element's outermost atoms, however deep those lie. Each is within a sphere whose radius is about 0.4 of its atom's shortest bond, so a change in that bond at the face changes the value by that alone.", "The cut isn't flat, but goes round some atoms.", "The cut breaks 48.9 Sm–B (2.67 to 2.79 Å), 14.7 Sm–Cr (3.09 to 3.12 Å), 9.8 B–B (1.84 to 1.88 Å) and 4.9 Sm–Sm (3.78 Å) bonds per nm², for the two new faces together.", "The slab is bare and stoichiometric. A learned potential (PET-OMat) chose its cut and starting positions, from which r²SCAN relaxed it. A reconstruction may have been missed, and no other thickness was tried.", "The remaining notes are on the crystal's structure and ground state.", "Sm is calculated as trivalent, with its 4f electrons held in the core, so their moment and levels are left out. Its PAW file is pslibrary's, regenerated with an added f projector that was set by agreement with VASP.", "r²SCAN can give a metal moments that are too large, or that the real one lacks, and can choose the wrong order."], "values": {"surface_energy_J_per_m2": 2.85, "work_function_eV": 4.22, "tensile_surface_stress_averaged_over_directions_N_per_m": 1.0, "outer_atoms_move_out_from_slab_middle_A": {"B": -0.36}, "moment_within_spheres_of_topmost_atoms_μB": {"Cr": 1.34}, "their_moment_within_spheres_in_the_crystal_μB": {"Cr": 1.77}}, "structure": {"cell": {"a": 6.007, "b": 11.62, "c": 3.521}, "sites": [["Sm", "4g", 0.1228, 0.1515, 0], ["Cr", "4g", 0.1252, 0.4176, 0], ["B", "4h", 0.0254, 0.6894, 0.5], ["B", "4h", 0.112, 0.5457, 0.5], ["B", "4h", 0.14, 0.9675, 0.5], ["B", "4h", 0.2206, 0.8163, 0.5]], "relaxed_in": "r²SCAN", "starting_structure": "a calculated one from the Materials Project", "slab": {"atoms": 48, "thickness_A": 12.0, "surface_cell": {"a": 3.52, "b": 11.62, "gamma": 90.0}}}, "ground_state": {"method": "r²SCAN", "program": "our DFT code", "energy_above_hull_meV_per_atom": 0, "magnetic_order_without_4f_moments": "antiferromagnetic"}, "run_times": {"this_property": ["The learned potential PET-OMat, first guess at the structure, which DFT may not use (24 atoms): 10 s on 4 vCPUs (AMD EPYC).", "The learned potential PET-OMat, screening and relaxations of candidate slabs, 4 runs: from 59 s (at most 96 atoms, 1 face) to 4.3 min (at most 96 atoms, 12 faces) on 16 vCPUs (AMD EPYC), summing to 9.7 min.", "Our DFT code, r²SCAN relaxation in a fixed cell, 3 runs (spin-polarised, cell with vacuum): from 1.7 min (24 atoms, 66 k-points, 8 steps) to 8.9 min (120 atoms, 12 k-points, 5 steps) on 16 vCPUs (AMD EPYC), summing to 12 min.", "Our DFT code, r²SCAN single point, 6 runs (spin-polarised): from 56 s (24 atoms, 144 k-points, cell with vacuum) to 12 min (120 atoms, 30 k-points, cell with vacuum) on 16 vCPUs (AMD EPYC), summing to 22 min.", "Together these used 12 vCPU-hours.", "These runs were for 3 cuts of its faces together."]}}